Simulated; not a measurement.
{"property": "hyperfine couplings of a paramagnetic defect, as ESR and ENDOR would see them", "host": "Hf₀.₅Zr₀.₅O₂ in hafnia's polar orthorhombic form, with Hf and Zr in alternate (001) planes", "formula": "HfZrO4", "defect": "Sc on a site of Hf next to Y on a site of Zr", "symbol": "Sc_Hf–Y_Zr", "charge": -1, "spin_S": "1/2", "method": "Every coupling is calculated by DFT, and not measured, in the plane-wave PAW program VASP 6.6.1 (a patched build), with the tensors as in Szász, Hornos, Marsman and Gali (Phys. Rev. B 88, 075202). Each is under its method's name: the screened hybrid HSE06; DD-PBE0, an unscreened hybrid with a share of 1/ε∞ = 0.205 of exact exchange (with ε∞ from r²SCAN in our DFT code); the meta-GGA r²SCAN; or the GGA PBEsol. With less exact exchange a trapped carrier tends to spread further. The cell has 144 sites, on r²SCAN's lattice from our DFT code, with the Γ point alone, a cutoff of 400 eV and the PAW files Hf_sv, O, Sc_sv, Y_sv and Zr_sv_GW. The starting structure and the spin came from an earlier search over sites, shapes and spins, in r²SCAN and HSE06 in our DFT code. HSE06 relaxed it at that spin, aiming at forces under 0.05 eV/Å. Each method was then made self-consistent at that one structure and spin, from HSE06's orbitals. The contact term includes VASP's perturbative term for the core's polarisation at O and Sc, which VASP finds with a GGA's potential in every method. It leaves out the frozen core's polarisation at Hf, Y and Zr. No quadrupole coupling is given for Hf, as the field gradient there depends too much on the PAW file or on spin–orbit coupling. The calculation is scalar-relativistic, with no spin–orbit coupling, and so has no g shift and no orbital term. It has no vibrations either. Nuclear spins, moments and abundances are from EasySpin's table, after Stone (IAEA INDC(NDS)-0658 and 0650).", "lab_check": "For nuclei other than transition-metal guests' own, the method passed its check against 73 measured couplings of 45 centres: HSE06's median error in a coupling's size was 7%, with 65 within 30%. DD-PBE0's was 7%, r²SCAN's 10% and PBEsol's 19%. HSE06's median error in 16 measured quadrupole couplings' sizes was 8%, and 58 of 71 centres had the point group of their source's model. Signs weren't checked, and many of the measured values were read from abstracts or from others' tables. Another 8 measured centres have no finished calculation.", "known_error": "In tests in HSE06 on a few centres, the largest coupling of the atom with the most spin changed by up to 7% in a cell twice as large (5 centres, in SiC, AlN, Si₃N₄ and HfO₂), by up to 3% with a higher cutoff and finer grids (9 centres), and by under 1% when relaxed further (10). In the first two of those tests, weaker couplings changed by up to 11% and 6%. All of those were at the Γ point. For five more centres in smaller cells of InGaZnO₄, In₂O₃ and ZnO, three of them at a mean-value point, the higher cutoff and finer grids changed none by over 4%. In narrower gaps the spin reaches further, and the errors are larger: for Se⁺ in Si, in PBEsol, 512 sites on a mesh changed the nearest Si's coupling by about 20%, and a weaker one by over a factor of two. Each PAW file was tested on a few small radicals or free ions, against all-electron X2C in PySCF in the same functional, with the coupling's operator by our own code. Each isotope below has VASP's error in a for the worst test with s-like spin, and for the worst with pure p or d spin, whose a comes from polarisation alone, where there was such a test. Those errors are percentages of the all-electron HSE06 value, and a positive one lies on the side away from zero. With p or d spin, much of r²SCAN's and PBEsol's difference from HSE06 in a is this error in the core's treatment, so b and the atoms' spins compare the functionals more fairly. The field gradients weren't tested in that way. Quadrupole couplings of B, Zn, Ga, Ge and In may be somewhat off. Searching 61 defects again, with three times the random moves, found a lower state at 7 of their 183 stable charges (4%).", "definitions": "Couplings are for H = S·A·I, with the state's whole spin S, and include the sign of the isotope's magnetic moment. The isotropic part a is the contact term. The axial part b is half of the dipolar principal value of largest size, so an axial tensor has a + 2b along its axis and a − b across it. At g = 2, 28.0 MHz splits a line by 1 mT. Vzz is the electric field gradient's principal value of largest size, and η is |Vxx − Vyy|/|Vzz|. In the methods other than HSE06, b and Vzz are from the principal values whose axes lie nearest to HSE06's. An atom's spin is the net spin, in electrons, of all the space that is nearer to it than to any other atom, so a vacancy's is shared among its neighbours. The parts by angular momentum are those within its PAW sphere, which misses much of a diffuse orbital and can take in some of a neighbour's. Places are in Å from the defect's middle. They and the axes are in the Cartesian frame of the primitive cell below. A small v is a vacancy.", "notes": ["In the search this charge was never the lowest, at any Fermi level in the gap, so it would be seen only out of equilibrium, as after light or irradiation.", "A small a of Zr is rough, and wasn't used in finding the point group. The couplings were calculated with VASP's fine grid doubled. "], "structure_in_HSE06": {"in_words": "One Sc lies on a 7-fold site of Hf, with 7 O at 2.11 to 2.33 Å. One Y lies on a 7-fold site of Zr, with 8 O at 2.15 to 3.07 Å. Those two atoms are 3.86 Å apart.", "atoms_as_element_x_y_z_spin": ["Sc 0.18 1.40 1.32 -0.01", "Y -0.18 -1.40 -1.32 0.00", "O -1.29 2.30 2.53 0.00", "O -0.92 -0.28 0.63 0.78", "O 1.22 2.70 -0.02 0.00", "O 1.38 2.67 2.54 0.00", "O 0.70 0.39 -2.12 0.00", "O 0.64 0.28 3.11 0.01", "O 1.76 0.19 0.46 0.04", "O 1.20 -2.48 0.05 0.00", "O -1.33 -2.85 -2.61 0.00", "O -2.03 -0.36 -2.09 0.01", "O 1.43 -2.48 -2.61 0.00", "O -1.48 2.31 -0.04 0.01", "O -1.50 -2.78 0.05 0.00"]}, "spin_on_all_atoms_by_element": {"HSE06": {"Hf": -0.01, "O": 1.04, "Sc": -0.01, "Y": 0.0, "Zr": -0.01}, "DD-PBE0": {"Hf": -0.01, "O": 1.03, "Sc": -0.01, "Y": 0.0, "Zr": -0.01}, "r²SCAN": {"Hf": -0.01, "O": 1.04, "Sc": -0.01, "Y": 0.0, "Zr": -0.01}, "PBEsol": {"Hf": -0.01, "O": 1.03, "Sc": -0.01, "Y": 0.0, "Zr": -0.01}}, "isotopes": {"⁴⁵Sc": {"I": "7/2", "γ/2π_MHz/T": 10.359, "Q_barn": -0.22, "natural_abundance_percent": 100.0, "tests_on_radicals": {"with pure d spin": {"all_electron_a_in_HSE06_MHz": -230, "VASP's_error_percent": {"HSE06": 3, "r²SCAN": -24, "PBEsol": 4}}, "with s-like spin": {"all_electron_a_in_HSE06_MHz": 1569, "VASP's_error_percent": {"HSE06": -4, "r²SCAN": 1, "PBEsol": -4}}, "VASP's_error_in_b_in_HSE06_percent": 13}}, "⁸⁹Y": {"I": "1/2", "γ/2π_MHz/T": -2.095, "natural_abundance_percent": 100.0, "tests_on_radicals": {"with pure d spin": "none", "with s-like spin": {"all_electron_a_in_HSE06_MHz": -782, "VASP's_error_percent": {"HSE06": 3, "r²SCAN": 4, "PBEsol": 3}}, "VASP's_error_in_b_in_HSE06_percent": 8}}, "¹⁷O": {"I": "5/2", "γ/2π_MHz/T": -5.774, "Q_barn": -0.0256, "natural_abundance_percent": 0.038, "tests_on_radicals": {"with s-like spin": {"all_electron_a_in_HSE06_MHz": -275, "VASP's_error_percent": {"HSE06": 3, "r²SCAN": 15, "PBEsol": 6}}, "with pure p spin": {"all_electron_a_in_HSE06_MHz": -58.8, "VASP's_error_percent": {"HSE06": 5, "r²SCAN": 69, "PBEsol": 19}}, "VASP's_error_in_b_in_HSE06_percent": 2}}, "¹⁷⁷Hf": {"I": "7/2", "γ/2π_MHz/T": 1.728, "Q_barn": 3.37, "natural_abundance_percent": 18.6, "tests_on_radicals": {"with pure d spin": "none", "with s-like spin": {"all_electron_a_in_HSE06_MHz": 511, "VASP's_error_percent": {"HSE06": 10, "r²SCAN": 10, "PBEsol": 12}}, "VASP's_error_in_b_in_HSE06_percent": -7}}, "⁹¹Zr": {"I": "5/2", "γ/2π_MHz/T": -3.975, "Q_barn": -0.176, "natural_abundance_percent": 11.22, "tests_on_radicals": {"with pure d spin": {"all_electron_a_in_HSE06_MHz": 241, "VASP's_error_percent": {"HSE06": 16, "r²SCAN": 58}}, "with s-like spin": {"all_electron_a_in_HSE06_MHz": -255, "VASP's_error_percent": {"HSE06": -12, "r²SCAN": -9, "PBEsol": -10}}, "VASP's_error_in_b_in_HSE06_percent": 0}}}, "about_the_shells": "No symmetry was imposed on the runs. The approximate point group has those of the crystal's operations that keep the nearby atoms within 0.07 Å (0.2 Å in a flexible network, if its bonds match), and the main spins and their couplings within 15%, in HSE06 or on a mesh if one was run. Spins and tensors are averaged over it, since the supercell and its k-point often have less symmetry than the defect. Where they split like nuclei by more than that, the group found is too low. A shell is the nuclei of one element that lie about as far from the defect's middle and whose principal values match within about 5% of the largest, by symmetry or by chance. Its values are their mean, and its place, neighbours and axis are those of one of them. Only the defect's own atoms, those with the most spin and the most strongly coupled are given, and none that lies nearly as close to the defect's image in the next cell. The values are for one frozen structure, whose spin can be gathered on fewer atoms than ESR finds. A real centre that hops or tunnels between like distortions shows their average, and one on another of the host's sites may differ.", "approximate_point_group": "C1", "shells": [{"nucleus": "⁴⁵Sc", "count": 1, "role": "the defect's own", "place_Å": "0.18 1.40 1.32", "from_the_nearest_atom_with_the_most_spin_Å": 2.12, "neighbours": "7 O at 2.11 to 2.33 Å", "spin_on_each_atom": {"HSE06": -0.01, "DD-PBE0": -0.01, "r²SCAN": -0.012, "PBEsol": -0.01}, "spin_in_its_sphere_in_HSE06": {"s": -0.002, "p": -0.003, "d": -0.01}, "isotropic_a_MHz": {"HSE06": -15.3, "DD-PBE0": -14.4, "r²SCAN": -17.0, "PBEsol": -10.7}, "core's_part_of_a_in_HSE06_MHz": 1.52, "axial_b_MHz": {"HSE06": 0.24, "DD-PBE0": 0.24, "r²SCAN": 0.1, "PBEsol": 0.15}, "principal_values_in_HSE06_MHz": [-15.7, -15.3, -14.8], "quadrupole_coupling_eQVzz/h_MHz": {"HSE06": -12.6, "DD-PBE0": -12.8, "r²SCAN": -13.4, "PBEsol": -13.6}, "η_in_HSE06": 0.24}, {"nucleus": "⁸⁹Y", "count": 1, "role": "the defect's own", "place_Å": "-0.18 -1.40 -1.32", "from_the_nearest_atom_with_the_most_spin_Å": 2.37, "neighbours": "8 O at 2.15 to 3.07 Å", "spin_on_each_atom": {"HSE06": -0.003, "DD-PBE0": -0.003, "r²SCAN": -0.003, "PBEsol": -0.002}, "spin_in_its_sphere_in_HSE06": {"s": -0.001, "p": -0.001, "d": -0.004}, "isotropic_a_MHz": {"HSE06": 1.99, "DD-PBE0": 1.81, "r²SCAN": 1.8, "PBEsol": 1.24}, "axial_b_MHz": {"HSE06": -0.52, "DD-PBE0": -0.53, "r²SCAN": -0.55, "PBEsol": -0.57}, "principal_values_in_HSE06_MHz": [2.59, 2.42, 0.96], "axis_of_b_in_HSE06": "-0.09 0.48 0.87"}, {"nucleus": "¹⁷O", "count": 1, "role": "the one with the most spin in HSE06", "place_Å": "-0.92 -0.28 0.63", "neighbours": "1 Sc at 2.12 Å, 1 Hf at 2.17 Å and 1 Y at 2.37 Å", "spin_on_each_atom": {"HSE06": 0.777, "DD-PBE0": 0.75, "r²SCAN": 0.685, "PBEsol": 0.55}, "spin_in_its_sphere_in_HSE06": {"s": 0.011, "p": 0.63}, "isotropic_a_MHz": {"HSE06": -46.6, "DD-PBE0": -42.3, "r²SCAN": -84.8, "PBEsol": -23.9}, "core's_part_of_a_in_HSE06_MHz": 99.8, "axial_b_MHz": {"HSE06": -117, "DD-PBE0": -113, "r²SCAN": -105, "PBEsol": -81.7}, "principal_values_in_HSE06_MHz": [-280, 70.8, 69.8], "axis_of_b_in_HSE06": "0.80 -0.55 0.24", "quadrupole_coupling_eQVzz/h_MHz": {"HSE06": -13.6, "DD-PBE0": -13.1, "r²SCAN": -11.8, "PBEsol": -8.79}, "η_in_HSE06": 0.1}, {"nucleus": "¹⁷O", "count": 1, "place_Å": "-3.31 0.24 0.53", "from_the_nearest_atom_with_the_most_spin_Å": 2.45, "neighbours": "2 Hf at 2.04 to 2.24 Å and 1 Zr at 2.18 Å", "spin_on_each_atom": {"HSE06": 0.154, "DD-PBE0": 0.167, "r²SCAN": 0.183, "PBEsol": 0.202}, "spin_in_its_sphere_in_HSE06": {"s": 0.005, "p": 0.137}, "isotropic_a_MHz": {"HSE06": -27.5, "DD-PBE0": -25.9, "r²SCAN": -34.6, "PBEsol": -17.6}, "core's_part_of_a_in_HSE06_MHz": 22.3, "axial_b_MHz": {"HSE06": -26.1, "DD-PBE0": -28.0, "r²SCAN": -30.2, "PBEsol": -31.5}, "principal_values_in_HSE06_MHz": [-79.7, -1.61, -1.14], "axis_of_b_in_HSE06": "0.99 0.07 0.08", "quadrupole_coupling_eQVzz/h_MHz": {"HSE06": -2.55, "DD-PBE0": -2.7, "r²SCAN": -2.77, "PBEsol": -2.87}, "η_in_HSE06": 0.82}, {"nucleus": "¹⁷O", "count": 1, "place_Å": "1.76 0.19 0.46", "from_the_nearest_atom_with_the_most_spin_Å": 2.73, "neighbours": "1 Hf at 2.04 Å, 1 Sc at 2.16 Å and 1 Zr at 2.16 Å", "spin_on_each_atom": {"HSE06": 0.041, "DD-PBE0": 0.047, "r²SCAN": 0.064, "PBEsol": 0.086}, "spin_in_its_sphere_in_HSE06": {"s": 0.001, "p": 0.038}, "isotropic_a_MHz": {"HSE06": -7.66, "DD-PBE0": -7.47, "r²SCAN": -11.3, "PBEsol": -6.38}, "core's_part_of_a_in_HSE06_MHz": 6.12, "axial_b_MHz": {"HSE06": -7.39, "DD-PBE0": -8.17, "r²SCAN": -10.6, "PBEsol": -13.3}, "principal_values_in_HSE06_MHz": [-22.4, -0.4, -0.14], "axis_of_b_in_HSE06": "0.92 0.39 0.03", "quadrupole_coupling_eQVzz/h_MHz": {"HSE06": 0.81, "DD-PBE0": 0.77, "r²SCAN": 0.8, "PBEsol": 0.92}, "η_in_HSE06": 1.0}, {"nucleus": "¹⁷⁷Hf", "count": 1, "place_Å": "-2.58 -1.50 1.32", "from_the_nearest_atom_with_the_most_spin_Å": 2.17, "neighbours": "7 O at 2.04 to 2.22 Å", "spin_on_each_atom": {"HSE06": -0.016, "DD-PBE0": -0.016, "r²SCAN": -0.015, "PBEsol": -0.011}, "spin_in_its_sphere_in_HSE06": {"s": -0.001, "p": -0.001, "d": -0.016}, "isotropic_a_MHz": {"HSE06": -19.3, "DD-PBE0": -18.6, "r²SCAN": -18.6, "PBEsol": -14.9}, "axial_b_MHz": {"HSE06": -0.68, "DD-PBE0": -0.63, "r²SCAN": -0.57, "PBEsol": -0.37}, "principal_values_in_HSE06_MHz": [-20.6, -19.2, -17.9]}, {"nucleus": "¹⁷⁷Hf", "count": 1, "place_Å": "-5.14 1.29 1.27", "from_the_nearest_atom_with_the_most_spin_Å": 4.55, "neighbours": "7 O at 2.03 to 2.26 Å", "spin_on_each_atom": {"HSE06": 0.002, "DD-PBE0": 0.002, "r²SCAN": 0.001, "PBEsol": 0.001}, "spin_in_its_sphere_in_HSE06": {"p": 0.001}, "isotropic_a_MHz": {"HSE06": 4.32, "DD-PBE0": 4.33, "r²SCAN": 3.79, "PBEsol": 2.64}, "axial_b_MHz": {"HSE06": 1.61, "DD-PBE0": 1.71, "r²SCAN": 1.75, "PBEsol": 1.84}, "principal_values_in_HSE06_MHz": [7.53, 2.75, 2.67], "axis_of_b_in_HSE06": "0.79 -0.42 -0.44"}, {"nucleus": "⁹¹Zr", "count": 1, "place_Å": "-2.83 1.29 -1.31", "from_the_nearest_atom_with_the_most_spin_Å": 3.13, "neighbours": "7 O at 1.99 to 2.27 Å", "spin_on_each_atom": {"HSE06": -0.005, "DD-PBE0": -0.005, "r²SCAN": -0.005, "PBEsol": -0.004}, "spin_in_its_sphere_in_HSE06": {"s": -0.001, "d": -0.003}, "isotropic_a_MHz": {"HSE06": 2.34, "DD-PBE0": 2.21, "r²SCAN": 2.06, "PBEsol": 1.95}, "axial_b_MHz": {"HSE06": -0.17, "DD-PBE0": -0.21, "r²SCAN": -0.28, "PBEsol": -0.4}, "principal_values_in_HSE06_MHz": [2.56, 2.47, 2.0], "axis_of_b_in_HSE06": "0.08 -0.21 0.97", "quadrupole_coupling_eQVzz/h_MHz": {"HSE06": 29.7, "DD-PBE0": 29.7, "r²SCAN": 29.1, "PBEsol": 29.4}, "η_in_HSE06": 0.57}], "agreement_between_methods": {"about": "Each is against HSE06. The overlap is 1 − Σ|s − s′|/Σ(|s| + |s′|) over all atoms, and is 1 where their spins are the same. The counts and the mean are over the shells above that have a principal value of 5 MHz or more in HSE06, and the mean is of the changes' sizes, in the principal value whose axis lies nearest to that of HSE06's largest. DD-PBE0 has nearly HSE06's share of exact exchange in this host, so their agreement is little test.", "DD-PBE0": {"overlap_of_the_atoms'_spins": 0.97, "shells_with_the_same_sign_of_a": "6 of 6", "same_strongest_shell": true, "mean_change_in_the_largest_principal_value_percent": 4}, "r²SCAN": {"overlap_of_the_atoms'_spins": 0.91, "shells_with_the_same_sign_of_a": "6 of 6", "same_strongest_shell": true, "mean_change_in_the_largest_principal_value_percent": 15}, "PBEsol": {"overlap_of_the_atoms'_spins": 0.79, "shells_with_the_same_sign_of_a": "6 of 6", "same_strongest_shell": true, "mean_change_in_the_largest_principal_value_percent": 25}}, "host_crystal": {"space_group": "Pc", "primitive_cell_Å": ["0.0000 5.0511 0.0000", "-0.0077 0.0000 5.0781", "5.2654 0.0000 -0.0080"], "supercell_matrix": [[-2, 1, -1], [1, -2, -1], [-1, -2, 1]], "nearest_image_Å": 12.5}, "run_times": ["a rough start in PBEsol or PBEsol+U, an HSE06 relaxation, and the couplings in HSE06 and then in the three other methods, in VASP (144 atoms): 12,806 s on 16 vCPUs (AMD EPYC)."]}